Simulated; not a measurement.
{"formula": "Nb7Co6", "space_group": "R-3m", "property": "Raman spectrum", "method": {"name": "harmonic modes at Γ, from force constants by displacements in r²SCAN", "program": "The DFT code, with our own scripts for the modes and their symmetries", "known_error": "In our tests on 8 metals, half of 23 measured Raman lines were met within 2.1%, but three were 13 to 15% off."}, "notes": ["The lines' areas aren't calculated.", "The magnetic order has less symmetry than the atoms, and the modes are averaged over its domains, so any splitting that it causes is left out.", "Scattering by magnons is left out.", "The k-points can move a metal's low modes far: in our tests a denser mesh raised one by half in one metal, and made a large imaginary one real in another.", "The remaining notes are on the crystal's structure and ground state.", "r²SCAN puts the magnetic metals Cr, Fe and Co too low in energy beside many of their compounds, so one that has been made can seem unstable, most of all where that element is among its competing phases.", "r²SCAN can give a metal moments that are too large, or that the real one lacks, and can choose the wrong order."], "caution": "Some of these results are doubtful; see the notes after them.", "structure": {"cell": {"a": 4.969, "c": 26.212}, "sites": [["Nb", "3a", 0, 0, 0], ["Nb", "6c", 0, 0, 0.1653], ["Nb", "6c", 0, 0, 0.3464], ["Nb", "6c", 0, 0, 0.4505], ["Co", "18h", 0.1626, 0.8374, 0.7452]], "relaxed_in": "r²SCAN", "starting_structure": "a calculated one from the Materials Project"}, "values": {"lines_allowed_by_symmetry": 11, "strongest_line_cm-1": null, "strongest_line_percent_of_area": null, "strongest_line_efficiency_1e-9_per_cm_per_sr": null, "total_efficiency_1e-9_per_cm_per_sr": null, "lines": [{"frequency_cm-1": 103, "symmetry": "Eg", "kinetic_energy_and_motion": "Co 60%, Nb 40%"}, {"frequency_cm-1": 119, "symmetry": "A1g", "kinetic_energy_and_motion": "Nb 89%"}, {"frequency_cm-1": 141, "symmetry": "A1g", "kinetic_energy_and_motion": "Nb 97%"}, {"frequency_cm-1": 167, "symmetry": "Eg", "kinetic_energy_and_motion": "Co 52%, Nb 48%"}, {"frequency_cm-1": 168, "symmetry": "Eg", "kinetic_energy_and_motion": "Nb 67%, Co 33%"}, {"frequency_cm-1": 190, "symmetry": "Eg", "kinetic_energy_and_motion": "Nb 59%, Co 41%"}, {"frequency_cm-1": 198, "symmetry": "A1g", "kinetic_energy_and_motion": "Co 87%"}, {"frequency_cm-1": 214, "symmetry": "Eg", "kinetic_energy_and_motion": "Nb 78%, Co 22%"}, {"frequency_cm-1": 250, "symmetry": "A1g", "kinetic_energy_and_motion": "Nb 98%"}, {"frequency_cm-1": 258, "symmetry": "Eg", "kinetic_energy_and_motion": "Co 92%"}, {"frequency_cm-1": 304, "symmetry": "A1g", "kinetic_energy_and_motion": "Co 96%"}], "optical_modes_by_where_symmetry_allows_them": {"Raman": "5A1g + 6Eg", "infrared": "5A2u + 6Eu", "neither Raman nor infrared": "A1u + A2g"}}, "ground_state": {"method": "r²SCAN", "program": "dft", "energy_above_hull_meV_per_atom": 41, "magnetic_order": "antiferromagnetic"}, "notes_on_the_results": {"notes": ["In r²SCAN the crystal has no gap, so any laser would be in resonance.", "A separate calculation of its harmonic spectrum, by frozen waves, found no imaginary mode at its own wavevectors.", "The remaining notes are on the crystal's structure and ground state.", "In its magnetic order, a distortion strains the crystal by up to 1.7% and shifts atoms by up to 0.01 Å, which is averaged out in the structure that is given."]}, "run_times": {"this_property": ["r²SCAN finite-difference Γ-point phonons with their ground state (13 atoms, 500 k-points, spin-polarised): 2.7 h on 16 vCPUs (Intel Xeon)."]}}